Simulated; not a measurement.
{"material": "ScPd on GaAs(001)", "family": "metallic compounds on III–V and II–VI semiconductors", "design": {"semiconductor": "GaAs", "face": "(001)", "contact": "ScPd"}, "name": "ScPd on GaAs(001)", "semiconductor": "GaAs", "semiconductor_face": "(001)", "contact": "ScPd", "contact_structure": "relaxed from COD 1523179", "contact_space_group": "Pm-3m", "spin": "none, so any magnetic order is left out", "terminating_element": null, "segregated_element": null, "method": "Periodic cells of alternating semiconductor and contact, each with two interfaces and its own orientation of the contact, which takes the strain. The learned potential PET-MAD chose each cell's endings and arrangement. Our DFT code then relaxed all but the semiconductor's middle in r²SCAN (PAW, 480 eV). A barrier joins r²SCAN's Fermi level to the bulk's HSE06 band edges through the electrostatic potential in that middle, with spin–orbit coupling in the valence edge. It and the interface energy are means of the cell's two interfaces. The interface energy is against the bulk semiconductor and the strained contact, whose strain energy is the learned potential's, at the chemical potentials given, which are in the middle of any range that is left free, and against the pure element for any added atoms. That with no reservoir has each cell at the potentials that favour it least, of those that the two crystals allow. A relaxation has settled once its forces are under 0.12 eV/Å and the next step promises under 0.03 eV, or once they are under 0.35 eV/Å and two steps have gained under 0.03 eV.", "check_against_measurements": {"summary": "This method failed its comparison with measurements on such contacts. Against 47 published barriers of cleanly laid contacts on III–V crystals, nearly all pure metals and two on an antimony-covered face, it was 0.30 eV off (root mean square), and 0.19 eV too low on average. The difference between two contacts on one crystal was 0.22 eV off, which is worse than the 0.17 eV of predicting none, though the difference between two semiconductors under one metal did beat that. These compounds, the ordered alloys and interface energies are unchecked. So these values are this method's, and aren't known to be a real contact's.", "properties": {}}, "notes": ["arsenic's chemical potential is against its layers as r²SCAN relaxed them, which lie much further apart than in grey arsenic", "every interface is clean and at 0 K; the search lets the outer 3 to 4 Å of each crystal mix, which for a reactive metal can take up most or all of the contact, as that may be only 11 Å thick", "the search is short and can miss the lowest arrangement, and the barriers have no image lowering or band bending", "the k-mesh is shifted to leave out the zone's centre, so states at a band's very edge aren't sampled; a negative barrier means that the Fermi level lies in the band, and its size is rough", "VASP supplied the band edges' small steps from the k-mesh to the true extrema, and the spin–orbit shift"], "caution": "Some of these results are doubtful; see the notes after them.", "electron_barrier_eV": 0.34, "hole_barrier_eV": 0.88, "hse06_band_gap_eV": 1.23, "interface_energy_J_per_m2": 0.09, "interface_energy_with_no_reservoir_J_per_m2": 0.64, "values_are": "means over the cells", "cells_without_a_result": 0, "barrier_standard_error_eV": 0.07, "barrier_standard_error_is": "from the 0.14 eV by which such a contact's cells usually scatter", "chemical_potentials_against_the_elements_eV": {"Ga": -0.45, "As": -0.45, "Sc": -0.93, "Pd": -0.93}, "cells": [{"contact_face": "(110)", "contact_strains_percent": [5.5, -0.6], "area_angstrom2": 96.5, "formula": "As54Ga48Pd32Sc38", "electron_barrier_eV": 0.3, "hole_barrier_eV": 0.93, "interface_energy_J_per_m2": -0.06, "rough_electron_barriers_at_the_semiconductors_upper_and_lower_faces_from_the_field_in_its_middle_eV": [0.48, 0.11], "k_mesh": [4, 2, 1], "largest_force_eV_per_angstrom": 0.068, "relaxation_settled": true, "thickest_mixed_layer_angstrom": 2.7, "contact_atoms": 70, "contact_atoms_over_3.6_angstrom_from_the_semiconductors": 32, "structure_from_the_learned_potential": {"lattice_angstrom": [[8.019, 0.0, 0.0], [0.0, 12.029, 0.0], [2.189, 3.364, 37.344]], "species": ["Sc", "Sc", "Sc", "Sc", "Pd", "Pd", "Pd", "Sc", "Sc", "Pd", "Pd", "Pd", "Pd", "Pd", "Pd", "Pd", "Pd", "Sc", "Sc", "As", "Sc", "Sc", "Sc", "Sc", "As", "As", "As", "As", "As", "Ga", "Ga", "Sc", "Sc", "Ga", "Ga", "Ga", "Ga", "As", "As", "As", "As", "As", "As", "Ga", "Ga", "Ga", "Ga", "Ga", "Ga", "As", "As", "As", "As", "As", "As", "Ga", "Ga", "Ga", "Ga", "Ga", "Ga", "As", "As", "As", "As", "As", "As", "Ga", "Ga", "Ga", "Ga", "Ga", "Ga", "As", "As", "As", "As", "As", "As", "Ga", "Ga", "Ga", "Ga", "Ga", "Ga", "As", "As", "As", "As", "As", "As", "Ga", "Ga", "Ga", "Ga", "Ga", "Ga", "As", "As", "As", "As", "As", "As", "Ga", "Ga", "Ga", "Ga", "Ga", "Ga", "As", "As", "As", "As", "As", "As", "Ga", "Ga", "Ga", "Ga", "Ga", "Ga", "Sc", "Sc", "Pd", "Pd", "Sc", "Sc", "Pd", "Sc", "Sc", "As", "As", "As", "As", "As", "As", "Sc", "Sc", "Sc", "Sc", "Pd", "Sc", "Sc", "Pd", "Pd", "Pd", "Pd", "Pd", "Sc", "Pd", "Sc", "Pd", "Sc", "Pd", "Sc", "Pd", "Sc", "Pd", "Sc", "Pd", "Sc", "Pd", "Sc", "Pd", "Sc", "Pd", "Sc", "Pd", "Sc", "Pd", "Sc", "Pd"], "cartesian_positions_angstrom": [[2.376, 3.66, -15.716], [5.144, 1.617, -15.764], [7.802, 11.675, -15.59], [5.126, 7.628, -15.638], [7.819, 2.565, -15.662], [2.453, 6.876, -15.582], [5.132, 4.66, -15.603], [2.423, 9.695, -15.56], [7.807, 5.703, -15.502], [5.17, 10.621, -15.542], [2.392, 0.717, -15.552], [7.789, 8.57, -15.382], [3.913, 2.747, -13.751], [6.501, 0.636, -13.586], [1.171, 10.928, -13.499], [6.38, 6.825, -13.413], [3.747, 8.451, -13.441], [6.457, 3.541, -13.338], [3.855, 11.769, -13.297], [0.993, 4.611, -13.235], [3.576, 5.544, -13.286], [6.378, 9.603, -13.149], [1.34, 1.817, -13.138], [1.142, 7.669, -13.018], [5.521, 5.284, -11.536], [3.738, 1.746, -11.465], [0.292, 9.878, -11.345], [4.151, 9.938, -11.366], [7.511, 1.705, -11.317], [7.268, 7.191, -10.951], [1.778, 6.29, -10.442], [7.766, 4.277, -10.472], [4.32, 7.43, -10.504], [1.785, 1.989, -10.005], [6.206, 10.121, -9.91], [2.166, 10.105, -9.823], [5.614, 1.972, -9.809], [1.875, 4.157, -8.72], [6.22, 8.003, -8.631], [2.159, 8.007, -8.542], [5.891, 4.1, -8.568], [1.962, 0.075, -8.474], [5.946, 0.008, -8.435], [7.909, 3.97, -7.126], [3.925, 4.036, -7.136], [4.128, 8.004, -7.078], [7.981, 0.001, -7.064], [0.12, 7.989, -7.075], [3.958, 12.026, -7.045], [3.981, 2.031, -5.701], [4.012, 6.005, -5.691], [4.02, 10.011, -5.678], [8.023, 2.001, -5.679], [8.024, 5.977, -5.701], [8.03, 10.009, -5.687], [6.015, 10.024, -4.253], [6.015, 2.005, -4.253], [6.015, 6.015, -4.253], [2.005, 10.024, -4.253], [2.005, 2.005, -4.253], [2.005, 6.015, -4.253], [6.015, 0.0, -2.835], [6.015, 4.01, -2.835], [6.015, 8.019, -2.835], [2.005, 12.029, -2.835], [2.005, 4.01, -2.835], [2.005, 8.019, -2.835], [0.0, 8.019, -1.418], [0.0, 0.0, -1.418], [0.0, 4.01, -1.418], [4.01, 8.019, -1.418], [4.01, 0.0, -1.418], [4.01, 4.01, -1.418], [0.0, 10.024, 0.0], [0.0, 2.005, 0.0], [0.0, 6.015, 0.0], [4.01, 10.024, 0.0], [4.01, 2.005, 0.0], [4.01, 6.015, 0.0], [2.005, 6.015, 1.418], [2.005, 10.024, 1.418], [2.005, 2.005, 1.418], [6.015, 6.015, 1.418], [6.015, 10.024, 1.418], [6.015, 2.005, 1.418], [2.005, 8.019, 2.835], [2.005, 12.029, 2.835], [2.005, 4.01, 2.835], [6.015, 8.019, 2.835], [6.015, 12.029, 2.835], [6.015, 4.01, 2.835], [4.01, 4.01, 4.253], [4.01, 8.019, 4.253], [4.01, 0.0, 4.253], [8.019, 4.01, 4.253], [8.019, 8.019, 4.253], [8.019, 0.0, 4.253], [3.997, 6.038, 5.679], [4.004, 10.031, 5.748], [4.012, 1.982, 5.642], [8.028, 6.038, 5.669], [8.024, 10.023, 5.745], [8.021, 1.981, 5.626], [1.997, 2.053, 7.008], [6.027, 2.02, 7.012], [6.019, 6.034, 7.053], [1.996, 6.045, 7.098], [6.014, 10.097, 7.172], [2.003, 10.097, 7.198], [6.001, 3.993, 8.392], [1.963, 3.999, 8.433], [2.001, 0.152, 8.626], [6.076, 0.112, 8.628], [6.009, 8.026, 8.603], [1.991, 8.048, 8.703], [3.994, 3.574, 9.719], [7.966, 3.69, 9.813], [4.043, 7.153, 9.811], [7.963, 7.346, 9.983], [4.052, 0.87, 10.012], [0.023, 0.88, 10.096], [2.29, 10.905, 11.076], [5.818, 11.026, 11.218], [3.992, 5.368, 11.507], [7.892, 5.548, 11.599], [2.182, 7.392, 11.979], [5.876, 7.304, 12.106], [0.108, 11.659, 12.362], [4.068, 2.612, 12.34], [0.027, 2.71, 12.428], [8.03, 9.101, 12.396], [4.053, 9.392, 12.508], [1.848, 4.716, 12.803], [2.163, 0.942, 12.969], [5.929, 4.672, 13.018], [6.06, 0.882, 13.185], [3.244, 11.064, 14.626], [0.569, 6.826, 14.591], [3.555, 5.125, 14.704], [6.049, 9.238, 14.69], [3.36, 8.066, 14.786], [5.977, 2.902, 15.043], [0.416, 0.804, 15.009], [0.691, 9.922, 14.947], [6.008, 6.366, 14.985], [3.299, 1.952, 15.133], [0.67, 3.846, 15.081], [5.745, 11.926, 15.426], [7.316, 5.027, 17.163], [1.955, 5.986, 16.951], [7.322, 10.887, 17.325], [1.947, 11.842, 17.083], [4.615, 7.125, 17.128], [7.322, 7.974, 17.033], [1.954, 3.005, 17.154], [4.585, 4.087, 17.146], [4.501, 0.988, 17.379], [7.298, 1.928, 17.31], [1.96, 8.918, 17.04], [4.556, 10.003, 17.14], [5.952, 3.026, 19.477], [0.606, 3.816, 19.409], [5.935, 9.005, 19.479], [0.655, 9.814, 19.475], [3.249, 5.043, 19.382], [5.905, 6.066, 19.377], [0.709, 0.953, 19.487], [3.303, 2.185, 19.534], [3.258, 10.953, 19.49], [5.98, 12.114, 19.519], [0.634, 7.034, 19.419], [3.26, 8.099, 19.434]]}, "structure_relaxed_in_r2scan": {"lattice_angstrom": [[8.019, 0.0, 0.0], [0.0, 12.029, 0.0], [2.221, 3.377, 37.33]], "species": ["Sc", "Sc", "Sc", "Sc", "Pd", "Pd", "Pd", "Sc", "Sc", "Pd", "Pd", "Pd", "Pd", "Pd", "Pd", "Pd", "Pd", "Sc", "Sc", "As", "Sc", "Sc", "Sc", "Sc", "As", "As", "As", "As", "As", "Ga", "Ga", "Sc", "Sc", "Ga", "Ga", "Ga", "Ga", "As", "As", "As", "As", "As", "As", "Ga", "Ga", "Ga", "Ga", "Ga", "Ga", "As", "As", "As", "As", "As", "As", "Ga", "Ga", "Ga", "Ga", "Ga", "Ga", "As", "As", "As", "As", "As", "As", "Ga", "Ga", "Ga", "Ga", "Ga", "Ga", "As", "As", "As", "As", "As", "As", "Ga", "Ga", "Ga", "Ga", "Ga", "Ga", "As", "As", "As", "As", "As", "As", "Ga", "Ga", "Ga", "Ga", "Ga", "Ga", "As", "As", "As", "As", "As", "As", "Ga", "Ga", "Ga", "Ga", "Ga", "Ga", "As", "As", "As", "As", "As", "As", "Ga", "Ga", "Ga", "Ga", "Ga", "Ga", "Sc", "Sc", "Pd", "Pd", "Sc", "Sc", "Pd", "Sc", "Sc", "As", "As", "As", "As", "As", "As", "Sc", "Sc", "Sc", "Sc", "Pd", "Sc", "Sc", "Pd", "Pd", "Pd", "Pd", "Pd", "Sc", "Pd", "Sc", "Pd", "Sc", "Pd", "Sc", "Pd", "Sc", "Pd", "Sc", "Pd", "Sc", "Pd", "Sc", "Pd", "Sc", "Pd", "Sc", "Pd", "Sc", "Pd", "Sc", "Pd"], "cartesian_positions_angstrom": [[2.329, 3.652, -15.711], [5.076, 1.593, -15.731], [7.758, 11.655, -15.613], [5.095, 7.627, -15.608], [7.769, 2.476, -15.71], [2.43, 6.907, -15.564], [5.112, 4.644, -15.62], [2.418, 9.715, -15.535], [7.794, 5.715, -15.539], [5.136, 10.563, -15.508], [2.374, 0.716, -15.566], [7.745, 8.585, -15.399], [3.914, 2.788, -13.693], [6.455, 0.631, -13.587], [1.167, 11.008, -13.486], [6.375, 6.865, -13.374], [3.73, 8.457, -13.394], [6.487, 3.54, -13.424], [3.827, 11.767, -13.284], [0.977, 4.678, -13.186], [3.552, 5.536, -13.319], [6.365, 9.614, -13.142], [1.292, 1.83, -13.202], [1.101, 7.668, -13.074], [5.511, 5.206, -11.589], [3.735, 1.7, -11.428], [0.349, 9.877, -11.361], [4.19, 9.969, -11.324], [7.536, 1.706, -11.298], [7.274, 7.194, -10.952], [1.813, 6.335, -10.459], [7.758, 4.274, -10.519], [4.399, 7.398, -10.638], [1.773, 1.996, -9.988], [6.259, 10.102, -9.899], [2.197, 10.11, -9.808], [5.623, 1.982, -9.791], [1.874, 4.176, -8.706], [6.192, 7.998, -8.604], [2.158, 8.024, -8.517], [5.942, 4.088, -8.518], [1.97, 0.083, -8.455], [5.962, -0.004, -8.436], [7.944, 3.964, -7.113], [3.924, 4.045, -7.163], [4.137, 8.016, -7.09], [7.986, -0.002, -7.057], [0.114, 7.991, -7.091], [3.97, 12.032, -7.038], [3.988, 2.045, -5.69], [4.012, 6.01, -5.685], [4.016, 10.015, -5.659], [8.029, 1.997, -5.654], [8.026, 5.983, -5.686], [8.025, 10.002, -5.674], [6.015, 10.024, -4.253], [6.015, 2.005, -4.253], [6.015, 6.015, -4.253], [2.005, 10.024, -4.253], [2.005, 2.005, -4.253], [2.005, 6.015, -4.253], [6.015, 0.0, -2.835], [6.015, 4.01, -2.835], [6.015, 8.019, -2.835], [2.005, 12.029, -2.835], [2.005, 4.01, -2.835], [2.005, 8.019, -2.835], [0.0, 8.019, -1.418], [0.0, 0.0, -1.418], [0.0, 4.01, -1.418], [4.01, 8.019, -1.418], [4.01, 0.0, -1.418], [4.01, 4.01, -1.418], [0.0, 10.024, 0.0], [0.0, 2.005, 0.0], [0.0, 6.015, 0.0], [4.01, 10.024, 0.0], [4.01, 2.005, 0.0], [4.01, 6.015, 0.0], [2.005, 6.015, 1.418], [2.005, 10.024, 1.418], [2.005, 2.005, 1.418], [6.015, 6.015, 1.418], [6.015, 10.024, 1.418], [6.015, 2.005, 1.418], [2.005, 8.019, 2.835], [2.005, 12.029, 2.835], [2.005, 4.01, 2.835], [6.015, 8.019, 2.835], [6.015, 12.029, 2.835], [6.015, 4.01, 2.835], [4.01, 4.01, 4.253], [4.01, 8.019, 4.253], [4.01, 0.0, 4.253], [8.019, 4.01, 4.253], [8.019, 8.019, 4.253], [8.019, 0.0, 4.253], [3.997, 6.033, 5.667], [4.002, 10.033, 5.727], [4.011, 1.98, 5.626], [8.024, 6.033, 5.662], [8.02, 10.026, 5.728], [8.017, 1.978, 5.61], [1.996, 2.029, 7.007], [6.022, 1.998, 7.015], [6.016, 6.003, 7.065], [1.994, 6.011, 7.107], [6.008, 10.076, 7.179], [2.001, 10.079, 7.202], [5.999, 3.962, 8.374], [1.96, 3.968, 8.407], [2.002, 0.121, 8.602], [6.064, 0.09, 8.61], [5.999, 8.002, 8.582], [1.985, 8.023, 8.665], [3.989, 3.607, 9.734], [7.966, 3.687, 9.807], [4.028, 7.137, 9.815], [7.963, 7.334, 9.959], [4.036, 0.876, 9.97], [0.022, 0.881, 10.054], [2.298, 10.939, 11.146], [5.801, 11.052, 11.266], [3.995, 5.409, 11.506], [7.911, 5.544, 11.572], [2.169, 7.411, 12.058], [5.916, 7.316, 12.14], [0.079, 11.67, 12.345], [4.045, 2.669, 12.352], [0.084, 2.722, 12.409], [8.021, 9.127, 12.422], [4.061, 9.379, 12.486], [1.839, 4.742, 12.849], [2.172, 0.94, 12.981], [5.924, 4.71, 13.033], [6.066, 0.99, 13.173], [3.231, 11.039, 14.648], [0.565, 6.82, 14.63], [3.547, 5.189, 14.737], [6.03, 9.19, 14.738], [3.358, 8.099, 14.812], [6.006, 2.96, 15.055], [0.429, 0.834, 15.035], [0.648, 10.021, 14.932], [6.03, 6.319, 15.016], [3.302, 1.974, 15.13], [0.7, 3.862, 15.122], [5.764, 11.85, 15.324], [7.324, 5.038, 17.189], [1.943, 5.987, 16.988], [7.303, 10.908, 17.32], [1.962, 11.842, 17.122], [4.623, 7.128, 17.139], [7.309, 7.988, 17.05], [1.986, 3.013, 17.186], [4.596, 4.108, 17.12], [4.56, 0.98, 17.301], [7.334, 1.973, 17.301], [1.935, 8.938, 17.04], [4.57, 9.993, 17.119], [5.956, 3.021, 19.461], [0.614, 3.889, 19.421], [5.932, 9.012, 19.478], [0.67, 9.87, 19.479], [3.264, 5.038, 19.372], [5.889, 6.017, 19.409], [0.689, 0.95, 19.482], [3.317, 2.091, 19.53], [3.301, 10.997, 19.479], [5.98, 12.14, 19.502], [0.613, 7.027, 19.42], [3.246, 8.086, 19.383]]}}, {"contact_face": "(111)", "contact_strains_percent": [3.3, -0.6], "area_angstrom2": 96.5, "formula": "As55Ga48Pd30Sc36", "electron_barrier_eV": 0.27, "hole_barrier_eV": 0.95, "interface_energy_J_per_m2": 0.09, "rough_electron_barriers_at_the_semiconductors_upper_and_lower_faces_from_the_field_in_its_middle_eV": [0.13, 0.41], "k_mesh": [4, 2, 1], "largest_force_eV_per_angstrom": 0.093, "relaxation_settled": true, "thickest_mixed_layer_angstrom": 1.7, "contact_atoms": 66, "contact_atoms_over_3.6_angstrom_from_the_semiconductors": 36, "structure_from_the_learned_potential": {"lattice_angstrom": [[-8.019, 0.0, 0.0], [-4.01, -12.029, 0.0], [3.332, 0.28, 36.819]], "species": ["Pd", "Pd", "Pd", "Pd", "Pd", "Sc", "Sc", "Sc", "Sc", "Sc", "Pd", "Pd", "Pd", "Pd", "Pd", "Sc", "Sc", "Sc", "Sc", "Sc", "As", "As", "As", "As", "As", "As", "As", "Sc", "Ga", "Ga", "Ga", "Ga", "Ga", "Ga", "As", "As", "As", "As", "As", "As", "Ga", "Ga", "Ga", "Ga", "Ga", "Ga", "As", "As", "As", "As", "As", "As", "Ga", "Ga", "Ga", "Ga", "Ga", "Ga", "As", "As", "As", "As", "As", "As", "Ga", "Ga", "Ga", "Ga", "Ga", "Ga", "As", "As", "As", "As", "As", "As", "Ga", "Ga", "Ga", "Ga", "Ga", "Ga", "As", "As", "As", "As", "As", "As", "Ga", "Ga", "Ga", "Ga", "Ga", "Ga", "As", "As", "As", "As", "As", "As", "Ga", "Ga", "Ga", "Ga", "Ga", "Ga", "As", "As", "As", "As", "As", "As", "Ga", "Ga", "Ga", "Ga", "Ga", "Ga", "As", "As", "As", "As", "As", "As", "Sc", "Sc", "Sc", "Sc", "Sc", "Pd", "Pd", "Pd", "Pd", "Pd", "Sc", "Sc", "Sc", "Sc", "Sc", "Pd", "Pd", "Pd", "Pd", "Pd", "Sc", "Sc", "Sc", "Sc", "Sc", "Pd", "Pd", "Pd", "Pd", "Pd", "Sc", "Sc", "Sc", "Sc", "Sc", "Pd", "Pd", "Pd", "Pd", "Pd", "Sc", "Sc", "Sc", "Sc", "Sc"], "cartesian_positions_angstrom": [[-5.324, -11.044, -15.683], [-5.183, -1.379, -15.606], [-5.272, -6.36, -15.627], [-9.233, -3.893, -15.576], [-9.378, -8.667, -15.593], [-6.492, -3.907, -14.93], [-2.651, -6.232, -14.758], [-2.502, -1.481, -14.763], [-6.682, -8.705, -14.789], [-10.721, -11.072, -14.594], [-7.965, -10.995, -14.141], [-7.901, -6.373, -14.11], [-4.05, -8.729, -14.052], [-7.931, -1.749, -14.044], [-3.895, -3.758, -13.936], [-5.364, -6.36, -12.588], [-8.777, -4.116, -12.622], [-5.645, -11.234, -12.551], [-9.564, -8.254, -12.524], [-4.899, -1.019, -12.515], [-5.989, -3.569, -12.3], [-7.299, -0.16, -12.173], [-2.872, -5.687, -12.082], [-2.488, -2.005, -11.99], [-8.137, -10.365, -11.558], [-4.264, -9.025, -11.52], [-7.79, -6.485, -11.4], [-4.061, -3.86, -10.52], [-6.793, -1.97, -10.191], [-10.251, -10.035, -10.073], [-6.144, -9.89, -9.96], [-9.702, -6.1, -9.893], [-1.249, -1.974, -9.861], [-5.769, -6.13, -9.874], [-6.071, -0.036, -8.666], [-5.937, -11.987, -8.605], [-6.025, -3.97, -8.555], [-1.986, -4.017, -8.545], [-10.033, -8.085, -8.517], [-6.076, -8.033, -8.395], [-4.02, -0.01, -7.226], [-11.998, -11.978, -7.119], [-4.02, -8.056, -7.074], [-4.052, -4.008, -7.053], [-7.992, -4.001, -7.047], [-8.078, -8.052, -7.029], [-8.027, -6.02, -5.668], [-8.02, -1.969, -5.692], [-4.009, -6.032, -5.684], [-4.005, -1.973, -5.713], [-8.027, -10.083, -5.691], [-3.996, -10.031, -5.652], [-6.015, -10.024, -4.253], [-6.015, -6.015, -4.253], [-10.024, -10.024, -4.253], [-10.024, -6.015, -4.253], [-2.005, -2.005, -4.253], [-6.015, -2.005, -4.253], [-6.015, -8.019, -2.835], [-6.015, -4.01, -2.835], [-10.024, -8.019, -2.835], [-2.005, -4.01, -2.835], [-2.005, 0.0, -2.835], [-6.015, 0.0, -2.835], [-4.01, -12.029, -1.418], [-4.01, -8.019, -1.418], [-8.019, -12.029, -1.418], [-8.019, -8.019, -1.418], [-8.019, -4.01, -1.418], [-4.01, -4.01, -1.418], [-4.01, -10.024, 0.0], [-4.01, -6.015, 0.0], [-8.019, -10.024, 0.0], [-8.019, -6.015, 0.0], [-8.019, -2.005, 0.0], [-4.01, -2.005, 0.0], [-6.015, -2.005, 1.418], [-10.024, -10.024, 1.418], [-2.005, -2.005, 1.418], [-6.015, -10.024, 1.418], [-6.015, -6.015, 1.418], [-2.005, -6.015, 1.418], [-10.024, -12.029, 2.835], [-10.024, -8.019, 2.835], [-6.015, -12.029, 2.835], [-6.015, -8.019, 2.835], [-6.015, -4.01, 2.835], [-2.005, -4.01, 2.835], [-4.01, -4.01, 4.253], [-8.019, -12.029, 4.253], [-8.019, -4.01, 4.253], [-4.01, -12.029, 4.253], [-4.01, -8.019, 4.253], [-8.019, -8.019, 4.253], [-4.005, -1.997, 5.681], [-8.025, -10.028, 5.693], [-8.024, -2.003, 5.694], [-4.005, -10.034, 5.679], [-4.011, -6.015, 5.69], [-8.029, -6.015, 5.714], [-6.007, -10.027, 7.072], [-6.006, -1.997, 7.075], [-2.014, -2.044, 7.093], [-10.035, -9.982, 7.092], [-6.006, -6.012, 7.102], [-2.027, -6.013, 7.118], [-5.977, -3.969, 8.51], [-5.977, -8.058, 8.508], [-1.983, -0.026, 8.519], [-10.001, -11.997, 8.522], [-10.058, -8.02, 8.575], [-2.04, -4.009, 8.577], [-8.002, -3.983, 9.88], [-8.001, -8.045, 9.879], [-7.991, -0.016, 9.934], [-7.987, -12.005, 9.936], [-4.021, -3.969, 10.024], [-4.02, -8.053, 10.019], [-7.844, -6.018, 11.311], [-7.99, -2.052, 11.527], [-7.986, -9.971, 11.53], [-4.226, -6.017, 11.541], [-4.059, -10.06, 11.654], [-4.061, -1.96, 11.661], [-9.965, -11.692, 12.146], [-1.951, -0.336, 12.159], [-6.055, -8.126, 12.309], [-6.059, -3.899, 12.306], [-9.969, -5.986, 12.792], [-3.403, -8.237, 13.729], [-3.396, -3.755, 13.721], [-7.354, -10.855, 13.898], [-7.39, -5.999, 13.876], [-7.366, -1.145, 13.886], [-8.7, -8.562, 14.422], [-8.69, -3.443, 14.448], [-4.539, -10.688, 14.474], [-4.545, -1.308, 14.486], [-4.696, -6.002, 14.545], [-6.063, -3.613, 15.33], [-6.065, -8.389, 15.336], [-1.924, -1.057, 15.444], [-9.932, -10.943, 15.429], [-9.974, -6.002, 15.5], [-7.254, -10.834, 16.509], [-3.288, -8.374, 16.398], [-7.319, -5.998, 16.483], [-3.281, -3.624, 16.373], [-7.256, -1.172, 16.481], [-8.637, -8.422, 17.186], [-4.573, -6.016, 17.318], [-8.628, -3.583, 17.262], [-4.555, -1.249, 17.304], [-4.551, -10.74, 17.253], [-1.91, -1.213, 18.284], [-9.942, -10.803, 18.273], [-5.974, -8.4, 18.274], [-9.942, -5.988, 18.324], [-5.925, -3.591, 18.279], [-7.339, -10.788, 19.406], [-3.319, -8.431, 19.214], [-7.272, -5.954, 19.323], [-3.227, -3.57, 19.115], [-7.216, -1.185, 19.284], [-8.552, -3.564, 20.156], [-4.558, -1.177, 20.15], [-4.661, -10.828, 20.08], [-8.635, -8.4, 20.109], [-4.63, -6.013, 20.109]]}, "structure_relaxed_in_r2scan": {"lattice_angstrom": [[-8.019, 0.0, 0.0], [-4.01, -12.029, 0.0], [3.324, 0.299, 36.811]], "species": ["Pd", "Pd", "Pd", "Pd", "Pd", "Sc", "Sc", "Sc", "Sc", "Sc", "Pd", "Pd", "Pd", "Pd", "Pd", "Sc", "Sc", "Sc", "Sc", "Sc", "As", "As", "As", "As", "As", "As", "As", "Sc", "Ga", "Ga", "Ga", "Ga", "Ga", "Ga", "As", "As", "As", "As", "As", "As", "Ga", "Ga", "Ga", "Ga", "Ga", "Ga", "As", "As", "As", "As", "As", "As", "Ga", "Ga", "Ga", "Ga", "Ga", "Ga", "As", "As", "As", "As", "As", "As", "Ga", "Ga", "Ga", "Ga", "Ga", "Ga", "As", "As", "As", "As", "As", "As", "Ga", "Ga", "Ga", "Ga", "Ga", "Ga", "As", "As", "As", "As", "As", "As", "Ga", "Ga", "Ga", "Ga", "Ga", "Ga", "As", "As", "As", "As", "As", "As", "Ga", "Ga", "Ga", "Ga", "Ga", "Ga", "As", "As", "As", "As", "As", "As", "Ga", "Ga", "Ga", "Ga", "Ga", "Ga", "As", "As", "As", "As", "As", "As", "Sc", "Sc", "Sc", "Sc", "Sc", "Pd", "Pd", "Pd", "Pd", "Pd", "Sc", "Sc", "Sc", "Sc", "Sc", "Pd", "Pd", "Pd", "Pd", "Pd", "Sc", "Sc", "Sc", "Sc", "Sc", "Pd", "Pd", "Pd", "Pd", "Pd", "Sc", "Sc", "Sc", "Sc", "Sc", "Pd", "Pd", "Pd", "Pd", "Pd", "Sc", "Sc", "Sc", "Sc", "Sc"], "cartesian_positions_angstrom": [[-5.32, -11.056, -15.65], [-5.164, -1.359, -15.587], [-5.262, -6.385, -15.597], [-9.205, -3.879, -15.582], [-9.392, -8.658, -15.53], [-6.46, -3.917, -14.951], [-2.648, -6.219, -14.774], [-2.466, -1.484, -14.782], [-6.686, -8.706, -14.882], [-10.723, -11.056, -14.628], [-7.957, -10.922, -14.108], [-7.859, -6.407, -14.102], [-4.053, -8.766, -13.992], [-7.896, -1.797, -13.998], [-3.908, -3.716, -13.939], [-5.375, -6.379, -12.556], [-8.762, -4.115, -12.652], [-5.623, -11.242, -12.597], [-9.499, -8.266, -12.603], [-4.875, -1.014, -12.59], [-6.032, -3.528, -12.269], [-7.264, -0.143, -12.2], [-2.853, -5.732, -12.106], [-2.478, -2.021, -11.976], [-8.116, -10.38, -11.502], [-4.227, -9.046, -11.448], [-7.807, -6.453, -11.359], [-4.015, -3.91, -10.592], [-6.819, -1.983, -10.168], [-10.228, -10.025, -10.067], [-6.135, -9.871, -9.956], [-9.742, -6.116, -9.906], [-1.27, -1.966, -9.838], [-5.746, -6.066, -9.858], [-6.08, -0.032, -8.652], [-5.955, -11.97, -8.575], [-6.039, -3.937, -8.518], [-2.0, -4.02, -8.522], [-10.048, -8.081, -8.493], [-6.08, -8.0, -8.4], [-4.029, -0.008, -7.23], [-12.009, -11.981, -7.11], [-4.033, -8.046, -7.075], [-4.056, -3.996, -7.066], [-8.002, -4.016, -7.049], [-8.078, -8.049, -7.033], [-8.029, -6.024, -5.651], [-8.026, -1.978, -5.679], [-4.01, -6.021, -5.673], [-4.005, -1.969, -5.696], [-8.03, -10.08, -5.68], [-4.0, -10.027, -5.641], [-6.015, -10.024, -4.253], [-6.015, -6.015, -4.253], [-10.024, -10.024, -4.253], [-10.024, -6.015, -4.253], [-2.005, -2.005, -4.253], [-6.015, -2.005, -4.253], [-6.015, -8.019, -2.835], [-6.015, -4.01, -2.835], [-10.024, -8.019, -2.835], [-2.005, -4.01, -2.835], [-2.005, 0.0, -2.835], [-6.015, 0.0, -2.835], [-4.01, -12.029, -1.418], [-4.01, -8.019, -1.418], [-8.019, -12.029, -1.418], [-8.019, -8.019, -1.418], [-8.019, -4.01, -1.418], [-4.01, -4.01, -1.418], [-4.01, -10.024, 0.0], [-4.01, -6.015, 0.0], [-8.019, -10.024, 0.0], [-8.019, -6.015, 0.0], [-8.019, -2.005, 0.0], [-4.01, -2.005, 0.0], [-6.015, -2.005, 1.418], [-10.024, -10.024, 1.418], [-2.005, -2.005, 1.418], [-6.015, -10.024, 1.418], [-6.015, -6.015, 1.418], [-2.005, -6.015, 1.418], [-10.024, -12.029, 2.835], [-10.024, -8.019, 2.835], [-6.015, -12.029, 2.835], [-6.015, -8.019, 2.835], [-6.015, -4.01, 2.835], [-2.005, -4.01, 2.835], [-4.01, -4.01, 4.253], [-8.019, -12.029, 4.253], [-8.019, -4.01, 4.253], [-4.01, -12.029, 4.253], [-4.01, -8.019, 4.253], [-8.019, -8.019, 4.253], [-4.005, -2.0, 5.662], [-8.026, -10.024, 5.677], [-8.024, -2.004, 5.679], [-4.003, -10.028, 5.661], [-4.012, -6.014, 5.672], [-8.034, -6.014, 5.702], [-6.004, -10.025, 7.068], [-6.005, -2.0, 7.074], [-2.015, -2.027, 7.099], [-10.035, -9.999, 7.1], [-6.005, -6.014, 7.102], [-2.036, -6.013, 7.132], [-5.986, -3.977, 8.489], [-5.986, -8.051, 8.487], [-1.975, -0.01, 8.498], [-9.994, -12.012, 8.505], [-10.074, -8.025, 8.562], [-2.054, -4.001, 8.563], [-8.012, -3.985, 9.873], [-8.013, -8.05, 9.871], [-7.987, -0.017, 9.925], [-7.976, -12.0, 9.924], [-4.035, -3.954, 10.039], [-4.035, -8.069, 10.038], [-7.811, -6.019, 11.273], [-7.994, -2.064, 11.477], [-7.997, -9.963, 11.48], [-4.222, -6.012, 11.54], [-4.052, -10.086, 11.661], [-4.055, -1.931, 11.662], [-9.954, -11.696, 12.211], [-1.928, -0.36, 12.254], [-6.049, -8.171, 12.376], [-6.043, -3.861, 12.375], [-9.945, -6.004, 12.794], [-3.399, -8.225, 13.717], [-3.388, -3.786, 13.723], [-7.362, -10.831, 13.874], [-7.401, -6.015, 13.843], [-7.379, -1.174, 13.865], [-8.721, -8.582, 14.468], [-8.715, -3.437, 14.492], [-4.522, -10.678, 14.482], [-4.53, -1.334, 14.487], [-4.699, -6.007, 14.542], [-6.079, -3.624, 15.27], [-6.08, -8.402, 15.299], [-1.922, -1.043, 15.395], [-9.924, -10.979, 15.379], [-9.967, -6.004, 15.512], [-7.255, -10.836, 16.489], [-3.312, -8.373, 16.4], [-7.31, -6.011, 16.463], [-3.295, -3.631, 16.386], [-7.258, -1.171, 16.465], [-8.661, -8.422, 17.226], [-4.601, -6.034, 17.317], [-8.611, -3.603, 17.276], [-4.547, -1.236, 17.303], [-4.564, -10.747, 17.277], [-1.911, -1.202, 18.269], [-9.938, -10.802, 18.271], [-5.986, -8.403, 18.294], [-9.926, -5.991, 18.32], [-5.934, -3.581, 18.271], [-7.335, -10.762, 19.368], [-3.308, -8.414, 19.142], [-7.25, -5.93, 19.303], [-3.235, -3.582, 19.1], [-7.193, -1.169, 19.255], [-8.553, -3.539, 20.131], [-4.535, -1.172, 20.147], [-4.655, -10.84, 20.086], [-8.639, -8.373, 20.123], [-4.616, -5.986, 20.093]]}}, {"contact_face": "(110)", "contact_strains_percent": [5.5, -0.6], "area_angstrom2": 96.5, "formula": "As53Ga49Pd35Sc39", "electron_barrier_eV": 0.39, "hole_barrier_eV": 0.83, "interface_energy_J_per_m2": 0.16, "k_mesh": [6, 2, 1], "largest_force_eV_per_angstrom": 0.071, "relaxation_settled": true, "thickest_mixed_layer_angstrom": 3.2, "contact_atoms": 74, "contact_atoms_over_3.6_angstrom_from_the_semiconductors": 40, "structure_from_the_learned_potential": {"lattice_angstrom": [[4.01, 4.01, 0.0], [-12.029, 12.029, 0.0], [0.853, 0.221, 38.001]], "species": ["Pd", "Pd", "Sc", "Sc", "Sc", "Pd", "Pd", "Pd", "Pd", "Sc", "Sc", "Sc", "Pd", "Pd", "Pd", "Pd", "Pd", "Pd", "Sc", "As", "Sc", "Sc", "Sc", "Sc", "As", "As", "As", "Sc", "As", "Sc", "Ga", "Ga", "Ga", "Ga", "Ga", "Ga", "Sc", "As", "As", "As", "As", "As", "As", "Ga", "Ga", "Ga", "Ga", "Ga", "Ga", "As", "As", "As", "As", "As", "As", "Ga", "Ga", "Ga", "Ga", "Ga", "Ga", "As", "As", "As", "As", "As", "As", "Ga", "Ga", "Ga", "Ga", "Ga", "Ga", "As", "As", "As", "As", "As", "As", "Ga", "Ga", "Ga", "Ga", "Ga", "Ga", "As", "As", "As", "As", "As", "As", "Ga", "Ga", "Ga", "Ga", "Ga", "Ga", "As", "As", "As", "As", "As", "As", "Ga", "Ga", "Ga", "Ga", "Ga", "Ga", "As", "As", "As", "As", "As", "As", "Ga", "Ga", "Ga", "Ga", "Ga", "Ga", "As", "Sc", "As", "As", "As", "Ga", "As", "Sc", "Sc", "Sc", "Sc", "Sc", "Sc", "As", "Pd", "Pd", "Pd", "Pd", "Pd", "Pd", "Pd", "Pd", "Pd", "Pd", "Sc", "Sc", "Sc", "Pd", "Sc", "Sc", "Sc", "Sc", "Pd", "Sc", "Pd", "Sc", "Pd", "Sc", "Pd", "Sc", "Pd", "Sc", "Pd", "Sc", "Pd", "Sc", "Pd", "Sc", "Pd", "Sc", "Pd", "Sc", "Pd", "Sc", "Pd"], "cartesian_positions_angstrom": [[-6.33, 10.522, -15.657], [-2.757, 9.676, -15.708], [-1.664, 7.072, -15.616], [1.159, 1.874, -15.459], [-2.243, 2.559, -15.436], [-9.471, 10.979, -15.387], [-0.26, 4.486, -15.369], [3.152, 3.917, -15.297], [-3.674, 5.098, -15.401], [-8.247, 8.384, -15.342], [-4.952, 7.905, -15.321], [-7.617, 13.094, -15.078], [-0.126, 6.956, -13.504], [-4.366, 10.112, -13.483], [-0.364, 2.325, -13.379], [-3.227, 7.24, -13.383], [-9.514, 14.123, -13.122], [-5.408, 13.155, -13.047], [-1.542, 9.374, -13.1], [-6.613, 7.897, -13.063], [1.43, 4.537, -12.991], [-10.813, 11.593, -12.998], [-2.071, 4.728, -12.928], [-6.984, 10.526, -12.922], [-7.726, 12.89, -11.992], [-0.428, 0.908, -11.239], [-0.128, 5.893, -11.256], [-4.631, 8.587, -11.264], [-3.879, 6.002, -11.159], [-4.222, 11.852, -10.802], [-9.0, 10.712, -10.785], [1.592, 2.158, -10.649], [-2.248, 9.833, -10.103], [-6.512, 10.26, -10.042], [1.835, 5.9, -9.788], [-1.969, 5.994, -9.678], [-7.841, 14.416, -9.761], [-9.876, 12.189, -8.786], [-6.065, 8.05, -8.709], [-6.084, 12.294, -8.674], [1.976, 3.88, -8.483], [-1.963, 3.921, -8.426], [-1.98, 8.051, -8.405], [-4.087, 12.069, -7.191], [-8.027, 12.01, -7.13], [-4.05, 8.029, -7.101], [-11.963, 12.064, -7.125], [-3.974, 3.99, -7.018], [0.039, 3.936, -7.005], [-8.015, 10.02, -5.714], [-8.0, 14.038, -5.716], [-4.024, 6.027, -5.678], [-4.04, 10.06, -5.732], [0.014, 1.954, -5.639], [0.004, 5.98, -5.654], [-6.015, 6.015, -4.253], [-6.015, 10.024, -4.253], [-2.005, 2.005, -4.253], [-2.005, 6.015, -4.253], [-10.024, 10.024, -4.253], [2.005, 2.005, -4.253], [-6.015, 8.019, -2.835], [-6.015, 12.029, -2.835], [-2.005, 4.01, -2.835], [-2.005, 8.019, -2.835], [-10.024, 12.029, -2.835], [2.005, 4.01, -2.835], [-4.01, 4.01, -1.418], [-4.01, 8.019, -1.418], [0.0, 0.0, -1.418], [0.0, 4.01, -1.418], [-8.019, 8.019, -1.418], [-8.019, 12.029, -1.418], [-4.01, 6.015, 0.0], [-4.01, 10.024, 0.0], [0.0, 2.005, 0.0], [0.0, 6.015, 0.0], [-8.019, 10.024, 0.0], [-8.019, 14.034, 0.0], [-2.005, 2.005, 1.418], [-2.005, 6.015, 1.418], [-10.024, 10.024, 1.418], [2.005, 2.005, 1.418], [-6.015, 6.015, 1.418], [-6.015, 10.024, 1.418], [-2.005, 4.01, 2.835], [-2.005, 8.019, 2.835], [-10.024, 12.029, 2.835], [2.005, 4.01, 2.835], [-6.015, 8.019, 2.835], [-6.015, 12.029, 2.835], [0.0, 0.0, 4.253], [0.0, 4.01, 4.253], [-8.019, 8.019, 4.253], [-8.019, 12.029, 4.253], [-4.01, 4.01, 4.253], [-4.01, 8.019, 4.253], [-0.035, 2.003, 5.66], [-0.054, 6.032, 5.68], [-7.981, 10.021, 5.682], [-8.007, 14.023, 5.674], [-4.027, 6.011, 5.707], [-3.953, 10.023, 5.691], [-10.046, 14.01, 7.021], [-2.058, 2.113, 7.051], [-5.985, 14.006, 7.063], [-5.95, 9.964, 7.077], [-2.046, 6.051, 7.143], [-1.982, 10.013, 7.192], [1.837, 4.036, 8.33], [-5.857, 11.991, 8.472], [-10.049, 12.012, 8.473], [-2.038, 4.046, 8.584], [-5.928, 8.044, 8.605], [-2.042, 7.997, 8.66], [3.724, 4.061, 9.721], [-7.822, 12.054, 9.806], [0.0, 3.995, 9.946], [-7.92, 8.03, 10.012], [-0.013, 7.949, 10.048], [-4.008, 8.034, 10.197], [-8.219, 14.092, 11.257], [-10.122, 11.957, 11.31], [0.088, 1.931, 11.322], [-8.296, 10.103, 11.353], [0.315, 5.882, 11.484], [-3.603, 10.158, 11.548], [-4.117, 5.886, 11.652], [-0.716, 7.533, 13.244], [-6.689, 13.232, 13.29], [-1.507, 2.61, 13.301], [-4.073, 8.043, 13.312], [-7.395, 8.647, 13.349], [1.979, 2.215, 13.418], [-5.398, 10.65, 13.504], [-6.048, 6.062, 13.58], [-11.874, 12.038, 13.686], [-2.557, 5.388, 13.655], [-8.911, 11.343, 13.747], [0.486, 4.658, 13.754], [-8.269, 13.647, 15.63], [-2.327, 7.791, 15.602], [-3.044, 3.128, 15.628], [0.215, 2.429, 15.66], [-5.698, 8.219, 15.672], [-4.288, 5.712, 15.707], [-7.034, 11.04, 15.766], [-3.689, 10.352, 15.736], [-9.091, 9.15, 15.791], [2.321, 4.359, 15.784], [-10.414, 11.767, 15.837], [-0.984, 5.082, 15.831], [-4.055, 8.052, 17.943], [-6.026, 6.014, 18.014], [-0.672, 7.409, 17.997], [-2.708, 5.431, 18.011], [-7.387, 8.714, 17.998], [-5.381, 10.752, 17.994], [2.009, 2.018, 18.108], [-0.041, 0.074, 18.144], [-6.728, 13.396, 18.049], [-8.772, 11.406, 18.118], [-1.354, 2.676, 17.98], [0.748, 4.618, 18.11], [-4.303, 5.737, 20.247], [-2.448, 7.758, 20.17], [-1.022, 5.0, 20.234], [-2.978, 2.97, 20.239], [-3.707, 10.377, 20.25], [-5.703, 8.352, 20.284], [-10.411, 11.633, 20.469], [-8.296, 13.575, 20.4], [-7.093, 11.015, 20.302], [-9.102, 9.024, 20.343], [2.34, 4.398, 20.378], [0.277, 2.393, 20.307]]}, "structure_relaxed_in_r2scan": {"lattice_angstrom": [[4.01, 4.01, 0.0], [-12.029, 12.029, 0.0], [0.858, 0.096, 37.945]], "species": ["Pd", "Pd", "Sc", "Sc", "Sc", "Pd", "Pd", "Pd", "Pd", "Sc", "Sc", "Sc", "Pd", "Pd", "Pd", "Pd", "Pd", "Pd", "Sc", "As", "Sc", "Sc", "Sc", "Sc", "As", "As", "As", "Sc", "As", "Sc", "Ga", "Ga", "Ga", "Ga", "Ga", "Ga", "Sc", "As", "As", "As", "As", "As", "As", "Ga", "Ga", "Ga", "Ga", "Ga", "Ga", "As", "As", "As", "As", "As", "As", "Ga", "Ga", "Ga", "Ga", "Ga", "Ga", "As", "As", "As", "As", "As", "As", "Ga", "Ga", "Ga", "Ga", "Ga", "Ga", "As", "As", "As", "As", "As", "As", "Ga", "Ga", "Ga", "Ga", "Ga", "Ga", "As", "As", "As", "As", "As", "As", "Ga", "Ga", "Ga", "Ga", "Ga", "Ga", "As", "As", "As", "As", "As", "As", "Ga", "Ga", "Ga", "Ga", "Ga", "Ga", "As", "As", "As", "As", "As", "As", "Ga", "Ga", "Ga", "Ga", "Ga", "Ga", "As", "Sc", "As", "As", "As", "Ga", "As", "Sc", "Sc", "Sc", "Sc", "Sc", "Sc", "As", "Pd", "Pd", "Pd", "Pd", "Pd", "Pd", "Pd", "Pd", "Pd", "Pd", "Sc", "Sc", "Sc", "Pd", "Sc", "Sc", "Sc", "Sc", "Pd", "Sc", "Pd", "Sc", "Pd", "Sc", "Pd", "Sc", "Pd", "Sc", "Pd", "Sc", "Pd", "Sc", "Pd", "Sc", "Pd", "Sc", "Pd", "Sc", "Pd", "Sc", "Pd"], "cartesian_positions_angstrom": [[-6.386, 10.578, -15.612], [-2.744, 9.638, -15.669], [-1.639, 7.124, -15.558], [1.123, 1.953, -15.421], [-2.243, 2.671, -15.469], [-9.543, 10.996, -15.376], [-0.266, 4.56, -15.366], [3.193, 3.939, -15.336], [-3.676, 5.151, -15.366], [-8.328, 8.446, -15.228], [-5.039, 7.947, -15.281], [-7.68, 13.146, -15.047], [-0.078, 7.049, -13.419], [-4.38, 10.166, -13.547], [-0.359, 2.431, -13.347], [-3.217, 7.331, -13.37], [-9.435, 14.31, -13.119], [-5.554, 13.217, -12.883], [-1.554, 9.413, -13.065], [-6.673, 7.87, -12.982], [1.452, 4.68, -13.11], [-10.589, 11.729, -12.983], [-2.051, 4.822, -12.953], [-7.022, 10.495, -12.929], [-7.922, 12.763, -11.947], [-0.44, 0.786, -11.277], [-0.078, 5.775, -11.202], [-4.642, 8.626, -11.339], [-3.876, 6.012, -11.13], [-4.251, 11.85, -10.771], [-9.058, 10.65, -10.631], [1.205, 2.663, -10.99], [-2.244, 9.84, -10.063], [-6.522, 10.245, -9.99], [1.913, 5.849, -9.751], [-1.962, 5.97, -9.675], [-8.062, 14.317, -9.811], [-9.902, 12.226, -8.742], [-6.077, 8.034, -8.671], [-6.128, 12.287, -8.628], [2.026, 3.826, -8.437], [-1.937, 3.904, -8.417], [-1.96, 8.029, -8.405], [-4.109, 12.055, -7.179], [-8.087, 11.974, -7.11], [-4.043, 8.016, -7.114], [-11.919, 12.043, -7.116], [-3.963, 3.975, -7.018], [0.064, 3.917, -7.002], [-8.014, 9.998, -5.68], [-7.999, 14.018, -5.694], [-4.016, 6.018, -5.669], [-4.036, 10.044, -5.718], [0.016, 1.943, -5.622], [0.008, 5.967, -5.647], [-6.015, 6.015, -4.253], [-6.015, 10.024, -4.253], [-2.005, 2.005, -4.253], [-2.005, 6.015, -4.253], [-10.024, 10.024, -4.253], [2.005, 2.005, -4.253], [-6.015, 8.019, -2.835], [-6.015, 12.029, -2.835], [-2.005, 4.01, -2.835], [-2.005, 8.019, -2.835], [-10.024, 12.029, -2.835], [2.005, 4.01, -2.835], [-4.01, 4.01, -1.418], [-4.01, 8.019, -1.418], [0.0, 0.0, -1.418], [0.0, 4.01, -1.418], [-8.019, 8.019, -1.418], [-8.019, 12.029, -1.418], [-4.01, 6.015, 0.0], [-4.01, 10.024, 0.0], [0.0, 2.005, 0.0], [0.0, 6.015, 0.0], [-8.019, 10.024, 0.0], [-8.019, 14.034, 0.0], [-2.005, 2.005, 1.418], [-2.005, 6.015, 1.418], [-10.024, 10.024, 1.418], [2.005, 2.005, 1.418], [-6.015, 6.015, 1.418], [-6.015, 10.024, 1.418], [-2.005, 4.01, 2.835], [-2.005, 8.019, 2.835], [-10.024, 12.029, 2.835], [2.005, 4.01, 2.835], [-6.015, 8.019, 2.835], [-6.015, 12.029, 2.835], [0.0, 0.0, 4.253], [0.0, 4.01, 4.253], [-8.019, 8.019, 4.253], [-8.019, 12.029, 4.253], [-4.01, 4.01, 4.253], [-4.01, 8.019, 4.253], [-0.028, 2.008, 5.649], [-0.05, 6.034, 5.673], [-7.993, 10.019, 5.664], [-8.012, 14.028, 5.661], [-4.027, 6.012, 5.698], [-3.959, 10.018, 5.68], [-10.043, 14.009, 7.03], [-2.045, 2.112, 7.048], [-5.992, 14.009, 7.064], [-5.969, 9.949, 7.065], [-2.043, 6.056, 7.146], [-1.988, 10.005, 7.19], [1.848, 4.046, 8.32], [-5.876, 11.979, 8.428], [-10.045, 12.013, 8.468], [-2.034, 4.05, 8.571], [-5.94, 8.029, 8.583], [-2.051, 8.001, 8.657], [3.737, 4.06, 9.725], [-7.83, 12.04, 9.784], [0.011, 4.012, 9.939], [-7.958, 8.003, 9.976], [-0.007, 7.96, 10.038], [-4.035, 8.038, 10.203], [-8.188, 14.079, 11.248], [-10.114, 11.965, 11.361], [0.126, 1.971, 11.299], [-8.308, 10.062, 11.273], [0.371, 5.905, 11.47], [-3.663, 10.172, 11.58], [-4.085, 5.885, 11.618], [-0.712, 7.577, 13.222], [-6.684, 13.302, 13.341], [-1.497, 2.592, 13.299], [-4.059, 8.028, 13.33], [-7.409, 8.685, 13.353], [1.995, 2.266, 13.407], [-5.496, 10.699, 13.444], [-6.033, 6.102, 13.548], [-11.813, 12.013, 13.728], [-2.608, 5.457, 13.68], [-8.861, 11.349, 13.757], [0.45, 4.626, 13.703], [-8.278, 13.681, 15.702], [-2.332, 7.822, 15.597], [-3.054, 3.169, 15.614], [0.262, 2.456, 15.658], [-5.689, 8.32, 15.657], [-4.302, 5.743, 15.737], [-7.012, 11.047, 15.795], [-3.677, 10.387, 15.697], [-9.034, 9.15, 15.776], [2.342, 4.379, 15.772], [-10.377, 11.772, 15.844], [-0.971, 5.085, 15.79], [-4.054, 8.058, 17.955], [-6.063, 5.998, 17.988], [-0.684, 7.388, 17.954], [-2.688, 5.384, 17.983], [-7.391, 8.686, 18.021], [-5.359, 10.686, 17.987], [2.027, 2.019, 18.059], [-0.034, 0.08, 18.096], [-6.699, 13.39, 18.052], [-8.721, 11.407, 18.093], [-1.354, 2.683, 17.957], [0.743, 4.642, 18.069], [-4.331, 5.681, 20.213], [-2.454, 7.654, 20.195], [-1.036, 4.989, 20.196], [-3.01, 2.945, 20.213], [-3.71, 10.328, 20.282], [-5.745, 8.33, 20.269], [-10.393, 11.63, 20.41], [-8.32, 13.608, 20.376], [-7.113, 10.988, 20.286], [-9.085, 8.944, 20.332], [2.343, 4.349, 20.345], [0.297, 2.344, 20.26]]}}, {"contact_face": "(100)", "contact_strains_percent": [-3.7, -3.7], "area_angstrom2": 80.4, "formula": "As43Ga40Pd32Sc34", "electron_barrier_eV": 0.4, "hole_barrier_eV": 0.83, "interface_energy_J_per_m2": 0.18, "rough_electron_barriers_at_the_semiconductors_upper_and_lower_faces_from_the_field_in_its_middle_eV": [0.47, 0.33], "k_mesh": [4, 4, 1], "largest_force_eV_per_angstrom": 0.055, "relaxation_settled": true, "thickest_mixed_layer_angstrom": 2.4, "contact_atoms": 66, "contact_atoms_over_3.6_angstrom_from_the_semiconductors": 34, "structure_from_the_learned_potential": {"lattice_angstrom": [[4.01, 8.019, 0.0], [-8.019, 4.01, 0.0], [0.658, 1.991, 37.703]], "species": ["Pd", "Pd", "Pd", "Pd", "Pd", "Pd", "Pd", "Pd", "Ga", "Sc", "Sc", "As", "As", "As", "Sc", "As", "Sc", "Sc", "Ga", "Ga", "Ga", "Ga", "As", "As", "As", "As", "As", "Ga", "Ga", "Ga", "Ga", "Ga", "As", "As", "As", "As", "As", "Ga", "Ga", "Ga", "Ga", "Ga", "As", "As", "As", "As", "As", "Ga", "Ga", "Ga", "Ga", "Ga", "As", "As", "As", "As", "As", "Ga", "Ga", "Ga", "Ga", "Ga", "As", "As", "As", "As", "As", "Ga", "Ga", "Ga", "Ga", "Ga", "As", "As", "As", "As", "As", "Ga", "Ga", "Ga", "Ga", "Ga", "As", "As", "As", "As", "As", "Ga", "Ga", "Ga", "Ga", "As", "Sc", "Sc", "As", "As", "Sc", "Sc", "Pd", "Sc", "Ga", "Pd", "Pd", "Pd", "As", "Pd", "Pd", "Pd", "Pd", "Sc", "Sc", "Sc", "Sc", "Sc", "Sc", "Sc", "Sc", "Pd", "Pd", "Pd", "Pd", "Pd", "Pd", "Pd", "Pd", "Sc", "Sc", "Sc", "Sc", "Sc", "Sc", "Sc", "Sc", "Pd", "Pd", "Pd", "Pd", "Pd", "Pd", "Pd", "Pd", "Sc", "Sc", "Sc", "Sc", "Sc", "Sc", "Sc", "Sc"], "cartesian_positions_angstrom": [[-1.908, 7.131, -13.913], [-3.002, 10.382, -13.868], [2.053, 5.666, -13.789], [-0.702, 4.3, -13.85], [0.784, 8.277, -13.726], [-4.06, 3.187, -13.831], [0.278, 1.353, -13.77], [-4.822, 6.023, -13.789], [-0.014, 6.172, -12.217], [-6.005, 3.956, -11.725], [-5.91, 7.852, -11.96], [0.088, 9.936, -11.632], [-4.035, 9.98, -11.552], [0.069, 2.12, -11.369], [2.361, 8.129, -11.586], [-3.995, 5.969, -11.406], [-2.16, 8.065, -11.403], [-2.038, 4.047, -11.456], [1.536, 5.922, -10.056], [-5.962, 6.048, -9.742], [-1.206, 9.961, -9.317], [-2.79, 2.046, -9.257], [-1.991, 7.765, -8.652], [-1.983, 4.248, -8.649], [2.011, 7.876, -8.558], [1.99, 4.083, -8.462], [-6.015, 4.041, -8.424], [-3.908, 8.047, -7.137], [-0.048, 7.958, -7.12], [-0.095, 3.992, -7.107], [-3.92, 4.085, -7.086], [3.975, 7.986, -7.063], [-4.001, 2.003, -5.717], [-4.005, 6.068, -5.668], [-3.998, 10.005, -5.674], [-0.019, 1.993, -5.692], [-0.004, 5.979, -5.663], [2.005, 6.015, -4.253], [-2.005, 2.005, -4.253], [-2.005, 6.015, -4.253], [-2.005, 10.024, -4.253], [-6.015, 6.015, -4.253], [2.005, 8.019, -2.835], [-2.005, 4.01, -2.835], [-2.005, 8.019, -2.835], [-6.015, 4.01, -2.835], [2.005, 4.01, -2.835], [-4.01, 8.019, -1.418], [4.01, 8.019, -1.418], [0.0, 4.01, -1.418], [0.0, 8.019, -1.418], [-4.01, 4.01, -1.418], [-4.01, 10.024, 0.0], [0.0, 2.005, 0.0], [0.0, 6.015, 0.0], [-4.01, 2.005, 0.0], [-4.01, 6.015, 0.0], [-2.005, 6.015, 1.418], [-2.005, 10.024, 1.418], [-6.015, 6.015, 1.418], [2.005, 6.015, 1.418], [-2.005, 2.005, 1.418], [-2.005, 8.019, 2.835], [-6.015, 4.01, 2.835], [2.005, 4.01, 2.835], [2.005, 8.019, 2.835], [-2.005, 4.01, 2.835], [0.0, 4.01, 4.253], [0.0, 8.019, 4.253], [-4.01, 4.01, 4.253], [-4.01, 8.019, 4.253], [0.0, 0.0, 4.253], [-0.025, 6.011, 5.695], [-4.018, 2.01, 5.686], [-3.961, 5.998, 5.686], [-4.014, 10.034, 5.652], [-0.008, 2.011, 5.696], [2.008, 6.031, 7.031], [-2.04, 10.121, 7.068], [-5.978, 5.945, 7.056], [-2.026, 2.132, 7.124], [-1.985, 5.897, 7.184], [-2.12, 8.047, 8.448], [2.019, 8.062, 8.455], [-5.984, 8.012, 8.406], [-5.865, 4.004, 8.574], [-2.142, 3.984, 8.738], [-0.072, 8.167, 9.705], [0.067, 0.432, 9.755], [0.073, 3.628, 9.78], [-4.117, 7.804, 9.913], [-0.089, 6.064, 11.101], [-5.777, 3.571, 11.285], [-2.025, 4.064, 11.637], [-3.936, 10.014, 11.464], [0.174, 9.854, 11.648], [2.028, 7.892, 11.598], [1.907, 4.504, 11.981], [0.506, 1.974, 11.641], [-2.142, 7.746, 11.835], [-4.593, 6.055, 11.808], [-2.015, 1.985, 13.595], [-0.225, 6.087, 13.652], [-4.051, 8.369, 13.777], [0.289, 3.323, 13.728], [2.825, 7.065, 13.91], [-3.112, 5.49, 13.765], [-1.155, 9.254, 13.834], [-6.482, 4.282, 13.823], [-0.284, 1.28, 15.524], [-3.177, 10.28, 15.51], [-4.214, 3.311, 15.137], [0.775, 8.181, 15.296], [1.697, 5.186, 15.434], [-5.34, 6.322, 15.063], [-2.212, 7.279, 15.462], [-1.344, 4.3, 15.545], [0.75, 3.274, 17.269], [-6.224, 4.331, 17.051], [-3.403, 5.301, 17.021], [-2.308, 2.25, 17.138], [2.744, 7.227, 17.152], [-4.322, 8.227, 17.079], [-1.146, 9.31, 17.07], [-0.203, 6.269, 17.184], [-0.251, 1.253, 18.871], [-3.239, 10.266, 18.834], [-4.288, 3.288, 18.8], [0.742, 8.275, 18.849], [1.787, 5.265, 18.908], [-5.259, 6.265, 18.838], [-2.267, 7.264, 18.831], [-1.285, 4.28, 18.878], [0.703, 3.316, 20.602], [-6.336, 4.215, 20.613], [-3.228, 5.23, 20.601], [-2.286, 2.312, 20.555], [2.811, 7.28, 20.58], [-4.196, 8.297, 20.626], [-1.306, 9.258, 20.571], [-0.245, 6.218, 20.609], [-0.273, 1.378, 22.301], [-3.305, 10.252, 22.467], [-4.356, 3.251, 22.252], [0.762, 8.28, 22.194], [1.838, 5.281, 22.323], [-5.283, 6.262, 22.185], [-2.225, 7.174, 22.292], [-1.258, 4.238, 22.494]]}, "structure_relaxed_in_r2scan": {"lattice_angstrom": [[4.01, 8.019, 0.0], [-8.019, 4.01, 0.0], [0.641, 1.993, 37.709]], "species": ["Pd", "Pd", "Pd", "Pd", "Pd", "Pd", "Pd", "Pd", "Ga", "Sc", "Sc", "As", "As", "As", "Sc", "As", "Sc", "Sc", "Ga", "Ga", "Ga", "Ga", "As", "As", "As", "As", "As", "Ga", "Ga", "Ga", "Ga", "Ga", "As", "As", "As", "As", "As", "Ga", "Ga", "Ga", "Ga", "Ga", "As", "As", "As", "As", "As", "Ga", "Ga", "Ga", "Ga", "Ga", "As", "As", "As", "As", "As", "Ga", "Ga", "Ga", "Ga", "Ga", "As", "As", "As", "As", "As", "Ga", "Ga", "Ga", "Ga", "Ga", "As", "As", "As", "As", "As", "Ga", "Ga", "Ga", "Ga", "Ga", "As", "As", "As", "As", "As", "Ga", "Ga", "Ga", "Ga", "As", "Sc", "Sc", "As", "As", "Sc", "Sc", "Pd", "Sc", "Ga", "Pd", "Pd", "Pd", "As", "Pd", "Pd", "Pd", "Pd", "Sc", "Sc", "Sc", "Sc", "Sc", "Sc", "Sc", "Sc", "Pd", "Pd", "Pd", "Pd", "Pd", "Pd", "Pd", "Pd", "Sc", "Sc", "Sc", "Sc", "Sc", "Sc", "Sc", "Sc", "Pd", "Pd", "Pd", "Pd", "Pd", "Pd", "Pd", "Pd", "Sc", "Sc", "Sc", "Sc", "Sc", "Sc", "Sc", "Sc"], "cartesian_positions_angstrom": [[-1.89, 7.094, -13.887], [-3.059, 10.326, -13.84], [2.074, 5.64, -13.825], [-0.73, 4.266, -13.853], [0.892, 8.297, -13.748], [-3.935, 3.175, -13.808], [0.21, 1.375, -13.776], [-4.762, 6.021, -13.75], [0.024, 6.185, -12.261], [-5.995, 3.936, -11.736], [-5.884, 7.871, -11.977], [0.083, 9.944, -11.604], [-4.034, 10.002, -11.5], [0.089, 2.118, -11.366], [2.328, 8.145, -11.527], [-3.987, 5.976, -11.327], [-2.154, 8.091, -11.424], [-2.033, 4.042, -11.469], [1.455, 5.918, -10.041], [-5.956, 6.05, -9.728], [-1.236, 9.977, -9.283], [-2.817, 2.052, -9.212], [-2.007, 7.769, -8.638], [-1.982, 4.25, -8.635], [2.004, 7.878, -8.549], [1.981, 4.085, -8.46], [-6.023, 4.058, -8.402], [-3.926, 8.062, -7.145], [-0.062, 7.953, -7.112], [-0.09, 3.974, -7.112], [-3.916, 4.094, -7.078], [3.965, 7.993, -7.062], [-4.003, 2.005, -5.705], [-4.006, 6.08, -5.658], [-4.005, 10.012, -5.666], [-0.015, 1.993, -5.676], [-0.005, 5.97, -5.658], [2.005, 6.015, -4.253], [-2.005, 2.005, -4.253], [-2.005, 6.015, -4.253], [-2.005, 10.024, -4.253], [-6.015, 6.015, -4.253], [2.005, 8.019, -2.835], [-2.005, 4.01, -2.835], [-2.005, 8.019, -2.835], [-6.015, 4.01, -2.835], [2.005, 4.01, -2.835], [-4.01, 8.019, -1.418], [4.01, 8.019, -1.418], [0.0, 4.01, -1.418], [0.0, 8.019, -1.418], [-4.01, 4.01, -1.418], [-4.01, 10.024, 0.0], [0.0, 2.005, 0.0], [0.0, 6.015, 0.0], [-4.01, 2.005, 0.0], [-4.01, 6.015, 0.0], [-2.005, 6.015, 1.418], [-2.005, 10.024, 1.418], [-6.015, 6.015, 1.418], [2.005, 6.015, 1.418], [-2.005, 2.005, 1.418], [-2.005, 8.019, 2.835], [-6.015, 4.01, 2.835], [2.005, 4.01, 2.835], [2.005, 8.019, 2.835], [-2.005, 4.01, 2.835], [0.0, 4.01, 4.253], [0.0, 8.019, 4.253], [-4.01, 4.01, 4.253], [-4.01, 8.019, 4.253], [0.0, 0.0, 4.253], [-0.022, 6.012, 5.676], [-4.019, 2.011, 5.672], [-3.964, 6.001, 5.676], [-4.008, 10.034, 5.64], [-0.005, 2.007, 5.68], [2.008, 6.021, 7.028], [-2.038, 10.119, 7.077], [-5.981, 5.943, 7.062], [-2.023, 2.138, 7.115], [-1.977, 5.899, 7.18], [-2.123, 8.049, 8.424], [2.008, 8.055, 8.422], [-5.985, 8.01, 8.401], [-5.874, 4.005, 8.574], [-2.14, 3.99, 8.709], [-0.078, 8.19, 9.669], [0.034, 0.467, 9.725], [0.067, 3.602, 9.758], [-4.106, 7.757, 9.904], [-0.085, 6.074, 11.039], [-5.857, 3.555, 11.308], [-1.978, 4.059, 11.664], [-3.961, 9.951, 11.472], [0.186, 9.894, 11.568], [2.013, 7.874, 11.618], [1.87, 4.473, 11.957], [0.534, 1.948, 11.608], [-2.155, 7.692, 11.846], [-4.623, 6.066, 11.872], [-2.16, 2.039, 13.632], [-0.244, 6.05, 13.585], [-4.031, 8.377, 13.745], [0.267, 3.334, 13.71], [2.856, 7.097, 13.923], [-3.132, 5.481, 13.784], [-1.042, 9.227, 13.787], [-6.421, 4.355, 13.827], [-0.302, 1.272, 15.483], [-3.156, 10.287, 15.443], [-4.229, 3.318, 15.185], [0.777, 8.168, 15.358], [1.678, 5.21, 15.407], [-5.317, 6.358, 15.124], [-2.179, 7.274, 15.452], [-1.345, 4.298, 15.565], [0.797, 3.273, 17.255], [-6.23, 4.341, 17.031], [-3.414, 5.308, 17.008], [-2.347, 2.239, 17.11], [2.776, 7.222, 17.123], [-4.287, 8.24, 17.026], [-1.171, 9.31, 17.101], [-0.191, 6.269, 17.254], [-0.252, 1.248, 18.843], [-3.235, 10.267, 18.827], [-4.298, 3.298, 18.832], [0.753, 8.284, 18.885], [1.821, 5.272, 18.897], [-5.25, 6.267, 18.86], [-2.279, 7.257, 18.842], [-1.293, 4.263, 18.868], [0.751, 3.306, 20.581], [-6.326, 4.227, 20.631], [-3.256, 5.218, 20.62], [-2.31, 2.309, 20.582], [2.811, 7.285, 20.619], [-4.205, 8.269, 20.642], [-1.306, 9.262, 20.585], [-0.22, 6.216, 20.581], [-0.266, 1.375, 22.273], [-3.291, 10.236, 22.427], [-4.364, 3.252, 22.352], [0.74, 8.272, 22.233], [1.844, 5.256, 22.349], [-5.278, 6.247, 22.283], [-2.238, 7.176, 22.28], [-1.247, 4.247, 22.366]]}}], "notes_on_the_results": {"notes": ["in cells 1, 2 and 3 the two interfaces together are rich in the semiconductor's anions, as the search could choose among a face's endings and add atoms; a real contact with fewer to draw on could have another barrier", "at electron barriers under 0.23 eV the Fermi level is inside r²SCAN's own conduction band, whose electrons may hold the barrier up", "in all of its cells the two crystals have mixed, so the interface isn't abrupt: the barrier there is that of the mixed layer found, and not of the contact's own crystal and face, and the interface energy includes the heat of that reaction, as far as this thin cell and short search let it go", "the search could add or remove atoms at the chemical potentials given, as if from a reservoir, and the interface energy includes what that gained; had the two crystals been their only source, with pure elements left over, the same cells would give 0.64 J/m², or less if those elements reacted in turn", "the calculated gap is 0.2 to 0.4 eV narrower than the measured one"]}, "run_times": ["structure search with the learned potential PET-MAD, 4 runs (149 to 176 atoms): 559 to 893 s each on 16 vCPUs (AMD EPYC, Intel Xeon).", "r²SCAN relaxation in our DFT code, 3 runs (149 to 172 atoms): 216 to 594 s each on 16 vCPUs (AMD EPYC, Intel Xeon).", "r²SCAN single point in our DFT code (172 atoms): 306 s on 60 vCPUs (AMD EPYC).", "r²SCAN single point in our DFT code, 3 runs (149 to 176 atoms): 189 to 206 s each on 60 vCPUs (AMD EPYC).", "r²SCAN relaxation in our DFT code (176 atoms): 211 s on 60 vCPUs (AMD EPYC)."]}